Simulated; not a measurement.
{"formula": "Li8SiO6", "space_group": "P6_3cm", "property": "Seebeck coefficient against doping and temperature", "of": {"carriers": "electrons"}, "method": {"name": "Boltzmann equation at a constant relaxation time, on r²SCAN's bands with spin–orbit coupling", "program": "The DFT code and BoltzTraP2 26.3.1", "known_error": "In our only tests with gaps over 1 eV in r²SCAN, on three oxides and TiCoSb, whose gaps reach 2.2 eV, it fell short of all 14 measured coefficients, typically by a third. Our checks add no k-points between the lines that a note describes, so a value can occasionally be off by several times what they show, above all where many bands cross near an edge, as in a supercell."}, "notes": ["Each mass is that of one parabolic band with as many electrons and the same conductivity or Seebeck coefficient.", "The values without an axis are for grains of all orientations side by side.", "While one sign of carrier conducts, the coefficient depends on how the relaxation time changes with energy, and not on its length. The second set of values has scattering in proportion to the density of states, which in doped crystals missed measurements by more, nearly always falling short, and sometimes had the wrong sign.", "The highest power factor is sought among the dopings of 10¹⁷ to 10²¹ per cm³ that give the coefficient the carriers' own sign, and leave the Fermi level within 0.5 eV of the gap.", "Doping only moves the Fermi level in the static crystal's bands, which is crude at 10²¹ per cm³. Phonon drag and polarons are left out, and whether the crystal can be so doped or so heated isn't calculated.", "The remaining notes are on the crystal's structure and ground state.", "The gap in r²SCAN is typically 20 to 30% too narrow, by our tests."], "structure": {"cell": {"a": 5.389, "c": 10.572}, "sites": [["Li", "4b", "1/3", "2/3", 0], ["Li", "6c", 0.3087, 0, 0.1416], ["Li", "6c", 0.3931, 0, 0.7822], ["Si", "2a", 0, 0, 0.4122], ["O", "2a", 0, 0, 0.2545], ["O", "4b", "1/3", "2/3", 0.1921], ["O", "6c", 0.2887, 0, 0.9587]], "relaxed_in": "r²SCAN", "starting_structure": "a measured one from the Crystallography Open Database"}, "values": {"net_doping_per_cm3": [1e+18, 1e+19, 1e+20, 1e+21], "seebeck_coefficient_microvolt_per_K": {"300 K": [-437, -244, -86, -21], "600 K": [-528, -331, -150, -42], "900 K": [-581, -384, -196, -61]}, "seebeck_coefficient_with_scattering_by_density_of_states_microvolt_per_K": {"300 K": [-391, -201, null, -8], "600 K": [-479, -284, -110, -16], "900 K": [-530, -333, -149, -25]}, "seebeck_coefficient_by_axis_microvolt_per_K": {"a": {"300 K": [-437, -244, -87, -22], "600 K": [-528, -332, -151, -43], "900 K": [-582, -385, -196, -63]}, "c": {"300 K": [-436, null, null, null], "600 K": [-527, -330, -149, null], "900 K": [-580, -383, -194, null]}}, "conductivity_over_relaxation_time_1e18_per_ohm_m_s": {"300 K": [0.043, 0.43, 4.1, 33], "600 K": [0.041, 0.41, 4.0, 33], "900 K": [0.04, 0.4, 3.9, 33]}, "conductivity_over_relaxation_time_by_axis_1e18_per_ohm_m_s": {"a": {"300 K": [0.043, 0.43, 4.1, 34], "600 K": [0.042, 0.41, 4.0, 34], "900 K": [0.04, 0.4, 3.9, 33]}, "c": {"300 K": [0.043, null, 4.1, null], "600 K": [0.041, 0.41, 4.0, null], "900 K": [0.039, 0.39, 3.8, null]}}, "fermi_level_above_the_conduction_band_bottom_eV": {"300 K": [-0.07, 0.0, 0.11, 0.5], "600 K": [-0.19, -0.06, 0.09, 0.49], "900 K": [-0.33, -0.15, 0.06, 0.48]}, "conductivity_mass_in_electron_masses": {"300 K": [0.66, 0.66, 0.68, 0.84], "600 K": [0.68, 0.68, 0.7, 0.85], "900 K": [0.71, 0.71, 0.72, 0.87]}, "seebeck_mass_in_electron_masses": {"300 K": [0.64, 0.64, 0.65, 0.71], "600 K": [0.65, 0.65, 0.66, 0.7], "900 K": [0.66, 0.66, 0.66, 0.69]}, "highest_power_factor_over_relaxation_time_1e10_W_per_m_K2_s": {"300 K": 3.3, "600 K": null, "900 K": 16}, "doping_at_that_power_factor_per_cm3": {"300 K": 5e+19, "600 K": null, "900 K": 2e+20}, "seebeck_coefficient_at_that_power_factor_microvolt_per_K": {"300 K": -130, "600 K": null, "900 K": -139}, "gap_of_these_bands_eV": 5.39}, "ground_state": {"method": "r²SCAN", "program": "dft", "energy_above_hull_meV_per_atom": 0, "magnetic_order": "none"}, "notes_on_the_results": {"notes": ["The bands have a gap of 5.39 eV, against a gap of 5.40 eV without spin–orbit coupling.", "Within 0.3 eV of their bottom, the conduction bands have minima at Γ (one valley).", "The sums count the calculated bands' states within 1.2 eV of the band edges, with BoltzTraP2's limit on the Fermi function's argument (fd._FD_XMAX) set to 60. For the second set, our script finds the mean squared velocity at each energy in bins of 0.005 meV, on up to eight randomly shifted k-meshes.", "BoltzTraP2 interpolated the bands from 108 k-points that symmetry leaves distinct, and misses further points near the edges by about 1 meV. The crystal's lattice planes lie up to 10.6 Å apart, so each k-point near a band edge was put on a line of 16 across the zone, at right angles to those planes. As a check, the sums were repeated with lines of half as many, and with a Fourier series that is smoother from one line to the next, each time with other random shifts. That changes the given tables of Seebeck coefficients and conductivities by 5% or less, with a coefficient's size taken as at least 86 μV/K and at most 500. Any that it changes by over 5%, or doesn't give, is null, as is an axis's coefficient wherever its conductivity is. So is any mass or power factor that rests on one, or itself changes by over 10%, or whose best doping isn't settled."]}, "run_times": {"this_property": ["r²SCAN+SOC single point with band energies, 2 runs (30 atoms, 75 k-points): 23 s (bands at 34 k-points) and 25 s (bands at 24 k-points) on 16 vCPUs (AMD EPYC).", "r²SCAN+SOC single point with band energies (30 atoms, 75 k-points, bands at 76 k-points): 83 s on 16 vCPUs (Intel Xeon).", "BoltzTraP2, band interpolation and Boltzmann transport, 3 runs (30 atoms, 28 bands): from 71 s (60 irreducible k-points) to 82 s (108 irreducible k-points) on 4 vCPUs (Intel Xeon), summing to 3.9 min.", "BoltzTraP2, band interpolation and search for valleys (30 atoms, 28 bands, 38 irreducible k-points): 2 s on 4 vCPUs (AMD EPYC).", "Together these used 51 vCPU-minutes."]}}